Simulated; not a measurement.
{"formula": "LiTlCaO3", "space_group": "P2_1/m", "property": "refractive index and optical absorption", "method": {"name": "r²SCAN by independent particles, moved to HSE06's gap, without excitons, local fields, phonons or spin–orbit coupling", "program": "dft", "known_error": "In our tests on 54 crystals with direct gaps over 1.2 eV, it missed the refractive index measured below the gap by 3% on average, while Abbe numbers were about a quarter too high, and absorption near the edge was often only half the measured."}, "notes": ["If p, d or f levels of Tl form a band edge, spin–orbit coupling mixes them, which can shrink the spread between polarisations.", "The onsets share the error of HSE06's gap. In our tests on 150 semiconductors to which it gave 1 to 4 eV, HSE06 missed the measured gap by 0.3 eV on average, and was up to about 1 eV too narrow in ionic ones.", "The remaining notes are on the crystal's structure and ground state.", "The gap in r²SCAN is typically 20 to 30% too narrow, by our tests."], "structure": {"cell": {"a": 6.882, "b": 3.317, "c": 6.861, "beta": 101.34}, "sites": [["Li", "2e", 0.0874, 0.25, 0.0895], ["Tl", "2e", 0.6851, 0.25, 0.6584], ["Ca", "2e", 0.7106, 0.25, 0.1711], ["O", "2e", 0.3472, 0.25, 0.584], ["O", "2e", 0.3608, 0.25, 0.1054], ["O", "2e", 0.9973, 0.25, 0.8132]], "relaxed_in": "r²SCAN", "starting_structure": "a calculated one from the Alexandria database"}, "values": {"refractive_index_at_long_wavelengths": 2.09, "electronic_permittivity": 4.37, "refractive_index_at_589_nm": 2.2, "refractive_index_at_589_nm_by_polarisation": {"at 28° from c": 2.14, "along b": 2.15, "at 40° from a": 2.3}, "birefringence_at_long_wavelengths": 0.133, "birefringence_at_589_nm": 0.157, "abbe_number": null, "onset_of_direct_absorption_at_1_per_μm_eV": 2.76, "onset_above_band_gap_eV": 0.4, "onset_of_direct_absorption_at_10_per_μm_eV": 3.51, "direct_absorption_at_589_nm_per_μm": 0, "efficiency_of_an_ideal_solar_cell_0.5_μm_thick_by_direct_absorption_percent": 6.5}, "ground_state": {"method": "r²SCAN", "program": "dft", "energy_above_hull_meV_per_atom": 79, "magnetic_order": "none"}, "notes_on_the_results": {"notes": ["Every transition is moved up by 0.82 eV, which makes the least direct gap 2.70 eV, as in HSE06. The band gap in HSE06 is 2.36 eV, and without phonons nothing is absorbed between the two.", "The transition across r²SCAN's least direct gap, at Γ, is allowed: its Kane energy 2|p|²/m is 1.26 eV, as a mean over polarisations. That is summed over the 2 transitions within about 0.03 eV of the lowest.", "Some polarisation reaches 1 per μm at 2.72 eV, and at 2.84 eV all of them do, a spread of 0.12 eV. The first polarisation lies along a and the last nearly perpendicular to the ab plane, 88° apart.", "Up to 10 eV, the mean ε₂, smoothed by 0.1 eV, has peaks of 3.5 at 4.6 eV, 4.7 at 7.4 eV, 4.3 at 8.2 eV and 3.7 at 9.4 eV.", "The mean index rises by 0.1146 from 656 to 486 nm, for an Abbe number of 10.5, which doesn't count, since the crystal absorbs at or near those wavelengths.", "Sunlight (AM1.5G) offers 8.1 mA/cm² above the band gap of 2.36 eV, of which a film 500 nm thick on a mirror, with no reflection at its front, absorbs 3.5 by direct transitions. With only the radiative loss of a perfect absorber with that gap, a film's efficiency would be 6.5%. With so indirect a gap a real film also absorbs with a phonon's help, as silicon does, and could be far more efficient."]}, "run_times": {"this_property": ["HSE06 single point with band energies (12 atoms, 72 k-points, bands at 4 k-points): 31 s on 16 vCPUs (Intel Xeon).", "r²SCAN single point with independent-particle optics (12 atoms, 120 k-points, 89 bands, k·p interpolation between the k-points): 77 s on 4 vCPUs (Intel Xeon).", "r²SCAN single point with independent-particle optics (12 atoms, 120 k-points, 1 k-point for the optics, 28 empty bands): 27 s on 4 vCPUs (Intel Xeon).", "Together these used 15 vCPU-minutes."]}}